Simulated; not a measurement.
{"formula": "BaPtN", "space_group": "P4_2/mmc", "property": "relaxed structure and formation energy", "method": {"name": "r²SCAN", "program": "our DFT code", "known_error": "On compounds other than oxides and halides in our tests, it missed measured formation enthalpies by 0.06 eV per atom and volumes by 1.6% on average. Its competing phases and elements may have used any of our builds. Put on one zero, their energies agreed within 0.13 meV per atom in nine of ten, but about one magnetic run in fifty ended in another state."}, "notes": ["A learned potential took the relaxation's first steps, and DFT finished it. No distortion of lower symmetry was looked for, except any that an order of spins or orbitals brings, so the crystal may be unstable against one.", "The values with spin–orbit coupling rest on a further run, with no atom moved. All the others leave it out. In our tests on six compounds, our DFT code and VASP differed by 0.01 eV per atom on average in the coupling's effect on the formation energy.", "The hull is built from a list of measured and predicted phases of these elements, in the same method. Most of those were relaxed by a learned potential and then loosely by DFT, which in a few left the potential's cell as it was.", "In our tests the cohesive energies of 22 transition metals missed by 0.4 eV per atom on average, and a compound carries its elements' errors in proportion.", "The states at the Fermi level are averaged over about 0.1 eV.", "The formation energy is relative to bcc Ba, fcc Pt and N₂ molecules.", "Our list of phases has no other structure of this formula, so none was compared."], "values": {"formation_energy_eV_per_atom": -0.772, "energy_above_hull_meV_per_atom": 0, "cohesive_energy_eV_per_atom": 4.94, "band_gap_eV": 0.0, "states_at_fermi_level_per_eV_per_atom": 0.28, "unenhanced_sommerfeld_coefficient_mJ_per_K2_per_mol_of_atoms": 0.67, "density_g_per_cm3": 9.14, "volume_Å3_per_atom": 20.98, "magnetic_order": "none", "formation_energy_with_spin_orbit_eV_per_atom": -0.754, "band_gap_with_spin_orbit_eV": 0.0, "states_at_fermi_level_with_spin_orbit_per_eV_per_atom": 0.29, "dimensions_of_bonding": 3, "is_polar": false, "nearest_neighbours_Å": {"Pt–N": 1.93, "Ba–N": 2.86}, "neighbours": {"Ba": "4 N at 2.86 Å and 8 Pt at 3.45 Å", "Pt": "2 N at 1.93 Å (180° apart) and 8 Ba at 3.45 Å", "N": "2 Pt at 1.93 Å (180° apart) and 4 Ba at 2.86 Å [NPt₂Ba₄ octahedron, angles 85 to 95°]"}, "shortest_distances_of_other_pairs_Å": {"Ba–Ba": 3.86, "Pt–Pt": 3.86}, "lowest_mixture_of_other_formulas": [{"formula": "BaN2", "space_group": "C2/c", "share_of_atoms": 0.5, "formation_energy_eV_per_atom": -0.68, "structure_is_from": "the Materials Project"}, {"formula": "BaPt2", "space_group": "Fd-3m", "share_of_atoms": 0.5, "formation_energy_eV_per_atom": -0.863, "structure_is_from": "the Materials Project"}], "energy_above_that_mixture_meV_per_atom": 0}, "structure": {"cell": {"a": 3.859, "c": 8.452}, "sites": [["Ba", "2e", 0, 0, 0.25], ["Pt", "2b", 0.5, 0.5, 0], ["N", "2c", 0, 0.5, 0]], "relaxed_in": "r²SCAN", "before_relaxation": {"source": "a calculated one from the Alexandria database", "space_group": "P4_2/mmc", "cell": {"a": 3.899, "c": 8.51}, "sites": [["Ba", "2e", 0, 0, 0.25], ["Pt", "2b", 0.5, 0.5, 0], ["N", "2c", 0, 0.5, 0]]}}, "notes_on_the_results": {"notes": ["Through its 4 N, Ba shares edges with 2 Ba, and corners with 8 Ba (Ba–N–Ba 85 to 180°). That count leaves out Pt.", "No lower state came from starting with parallel spins. The first, coarse run had moments, which died in the relaxation."]}, "run_times": {"relaxation_and_ground_state": ["The learned potential PET-MAD, first guess at the structure, which DFT may not use (6 atoms): 13 s on 4 vCPUs (AMD EPYC).", "Our DFT code, r²SCAN single point, 5 runs (6 atoms): from 6 s (294 k-points, light settings) to 10 s (648 k-points) on 4 vCPUs (AMD EPYC), summing to 43 s.", "Our DFT code, r²SCAN relaxation, 3 runs (6 atoms, 4 steps): from 7 s (648 k-points) to 9 s (294 k-points, spin-polarised) on 16 vCPUs (AMD EPYC), summing to 25 s.", "Our DFT code, r²SCAN single point with band energies (6 atoms, 384 k-points, bands at 178 k-points): 13 s on 4 vCPUs (AMD EPYC).", "Our DFT code, r²SCAN single point with density of states (6 atoms, 144 k-points, 1,152-point k-mesh for the density of states): 20 s on 4 vCPUs (AMD EPYC).", "Our DFT code, r²SCAN+SOC single point with density of states (6 atoms, 144 k-points, 1,152-point k-mesh for the density of states): 13 s on 16 vCPUs (AMD EPYC).", "Together these used 16 vCPU-minutes."]}}